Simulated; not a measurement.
{"formula": "Bi12TiO20", "space_group": "I23", "property": "Pockels effect", "method": {"name": "r²SCAN perturbation theory for χ⁽²⁾, the Raman tensors, the Born charges and the vibrations at Γ, in a clamped cell at 0 K and at low optical frequency", "program": "The DFT code, with our own scripts for combining those by Veithen, Gonze and Ghosez's formula", "known_error": "In our tests on ten bulk crystals with gaps over 1.5 eV in r²SCAN, a main entry was typically 16% from the measured one and 0.6 to 1.3 times it, but three or four times off against films of AlN and GaN, and other entries were rougher."}, "notes": ["r is in Voigt's notation, with x, y and z along a, b and c. Symmetry gives the entries that aren't listed, and all change sign in the inverted crystal.", "Each largest value is over all polarisations of the light and directions of the field. The field's sense, which isn't given, is the one that makes r positive, and its parts' signs follow that.", "A field E changes the refractive index n by −n³rE/2.", "A direction in square brackets is a lattice vector's.", "The tests that give the known error had no compound of Bi.", "The values leave out spin–orbit coupling.", "The remaining notes are on the crystal's structure and ground state.", "With spin–orbit coupling a gap in r²SCAN is usually too narrow, so it needn't be nearer the real one than the gap without."], "caution": "The crystal's structure or ground state is in some doubt; see the notes after the results.", "structure": {"cell": {"a": 10.217}, "sites": [["Bi", "24f", 0.0159, 0.1769, 0.3189], ["Ti", "2a", 0, 0, 0], ["O", "8c", 0.1932, 0.1932, 0.1932], ["O", "8c", 0.3967, 0.3967, 0.3967], ["O", "24f", 0.0125, 0.3667, 0.7478]], "relaxed_in": "r²SCAN", "starting_structure": "a calculated one from the Materials Project"}, "values": {"largest_r_pm_per_V": 5.48, "largest_n3r_pm_per_V": 74.8, "largest_n3r_over_the_permittivity_along_the_field_pm_per_V": 1.8, "of_the_largest_r": {"light_polarised": "along [111]", "field": "along [111]", "electrons_part_pm_per_V": 0.75, "ions_part_pm_per_V": 4.73, "clamped_permittivity_along_the_field": 41.6, "vibrations_that_give_most": [{"frequency_cm-1": 96, "part_pm_per_V": 1.77, "kinetic_energy": "87% on Bi and 13% on O"}, {"frequency_cm-1": 123, "part_pm_per_V": 1.73, "kinetic_energy": "47% on O, 28% on Bi and 25% on Ti"}]}, "r_pm_per_V": {"r41": 4.75}, "electrons_parts_pm_per_V": {"r41": 0.65}, "ions_parts_pm_per_V": {"r41": 4.1}, "refractive_index": 2.389}, "measured": ["Measured: refractive index 2.58 (single crystal, at 633 nm).", "Measured: refractive index 2.65 (sillenite, single crystal)."], "ground_state": {"method": "r²SCAN", "program": "dft", "energy_above_hull_meV_per_atom": 0, "magnetic_order": "none"}, "notes_on_the_results": {"notes": ["The electrons' response keeps r²SCAN's own gap, which is about 2.9 eV on its k-mesh, though a mesh can miss the band edges. The cell is clamped, as above its acoustic resonances, so the part that a piezoelectric strain adds is left out.", "The product n³r is largest for about the same light and field as r.", "The ratio of n³r to the clamped permittivity along the field is largest for about the same light and field as r.", "The remaining notes are on the crystal's structure and ground state.", "The ground state's band edges weren't searched for again with spin–orbit coupling, so its gap with that may be too wide.", "Without spin–orbit coupling, a wide gap in r²SCAN of an oxide of Bi is typically within about 10% of the measured edge of absorption."]}, "run_times": {"this_property": ["r²SCAN DFPT Raman tensors and χ⁽²⁾ with their ground state (33 atoms, 2×2×2 k-mesh, 4×4×4 k-mesh for the field's response in a reduced basis): 22 min on 16 vCPUs (AMD EPYC).", "r²SCAN DFPT Γ-point phonons, permittivity and Born charges with their ground state (33 atoms, 3×3×3 k-mesh, 4×4×4 k-mesh for the field's response in a reduced basis): 10 min on 16 vCPUs (AMD EPYC).", "Together these used 8.6 vCPU-hours."]}}